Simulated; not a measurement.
{"formula": "YFe2SiP", "space_group": "I4mm", "property": "orbital make-up of the electronic states", "method": {"name": "r²SCAN, with Löwdin's projections of the states", "program": "our DFT code", "known_error": "In our tests on 61 crystals, our DFT code and VASP agreed within 0.05 eV on a centre and 1 point on a share nine times in ten, but another choice of orbitals often changes a share by 10 to 60% of itself, and typically moves a centre by 0.1 eV, or by 0.3 for an early metal's d and 0.7 for a metal's p."}, "notes": ["Our DFT code projects the states on free atoms' orbitals, made orthogonal by Löwdin's method, and our own script averages over energy, so counts and shares are approximate.", "A shell's centre is the mean energy of the middle 80% of its filled states, over all its element's atoms, and its marks are the means around their 10% and 90% points. Its count includes its share of the bonds, so a formally empty shell has one too.", "Energies are from the Fermi level, and states are counted down to −12 eV, or −17 for Y 4d, Si 3p and P 3p. A shell may have gaps between its marks, so its centre is a mean and needn't be a level. Weight in a distant band can pull a mark far out, and the centre too.", "Densities of states are of both spins, and are converged to about 5%, except beside narrow peaks and in dips. Those at the Fermi level are averaged over about 0.1 eV, so beside a steep edge they take in its tail.", "The rest of the states lies in shells that aren't named, such as most elements' outer s, or in no orbital, as between the atoms. Most metals' empty p shells aren't projected on, so their neighbours' counts and shares take in part of that weight.", "The d shell of Y is wide enough to take in part of the neighbours' states, so its weight in the filled states and at the Fermi level can be too high.", "The remaining notes are on the crystal's structure and ground state.", "r²SCAN puts the magnetic metals Cr, Fe and Co too low in energy beside many of their compounds, so one that has been made can seem unstable, most of all where that element is among its competing phases.", "r²SCAN can give a metal moments that are too large, or that the real one lacks, and can choose the wrong order."], "caution": "The crystal's structure or ground state is in some doubt; see the notes after the results.", "structure": {"cell": {"a": 3.888, "c": 9.782}, "sites": [["Y", "2a", 0, 0, 0], ["Fe", "4b", 0, 0.5, 0.2446], ["Si", "2a", 0, 0, 0.3723], ["P", "2a", 0, 0, 0.6221]], "relaxed_in": "r²SCAN", "starting_structure": "a calculated one from the Open Quantum Materials Database"}, "values": {"filled_shells": {"Y 4d": {"electrons_per_atom": 2.3, "centre_eV": -3.22, "lower_mark_eV": null, "upper_mark_eV": -0.6}, "Fe 3d": {"electrons_per_atom": 6.9, "centre_eV": -2.5, "lower_mark_eV": -4.7, "upper_mark_eV": -0.7}, "Si 3p": {"electrons_per_atom": 3.1, "centre_eV": -3.85, "lower_mark_eV": -6.8, "upper_mark_eV": -1.5}, "P 3p": {"electrons_per_atom": 3.8, "centre_eV": -4.93, "lower_mark_eV": -7.1, "upper_mark_eV": -2.3}}, "states_at_the_fermi_level_per_eV_per_atom": 0.51, "mean_states_per_eV_per_atom_in_ranges_from_the_fermi_level": {"−1.5 to 0 eV": 0.75, "−0.3 to 0 eV": 0.37, "0 to 0.3 eV": 0.57, "0 to 1.5 eV": 0.61}, "shares_at_the_fermi_level_percent": {"Fe 3d": 67, "Y 4d": 16, "Si 3p": 4, "P 3p": 4, "the rest": 10}, "states_at_the_fermi_level_per_eV_per_atom_of_its_element": {"Y 4d": 0.39, "Fe 3d": 0.85, "Si 3p": 0.1, "P 3p": 0.092}}, "ground_state": {"method": "r²SCAN", "program": "our DFT code", "energy_above_hull_meV_per_atom": 154, "magnetic_order": "antiferromagnetic"}, "notes_on_the_results": {"notes": ["Part of Y 4d lies far down, among the s bands, which pull its lower mark down to −9.1 eV, so that isn't given as a value.", "Within 1.5 eV of the Fermi level the density of states, per eV and atom and averaged over about 0.1 eV, is highest (1.15) at −1.05 eV. It stays above half of that from −2.58 to −0.48 eV, which reaches beyond those 1.5 eV. Within 1.5 eV of the Fermi level it is lowest (0.35) at −0.15 eV.", "The remaining notes are on the crystal's structure and ground state.", "In its magnetic order, a distortion strains the crystal by up to 1.4%, which is averaged out in the structure that is given."]}, "run_times": {"this_property": ["Our DFT code, r²SCAN single point with density of states (10 atoms, 448 k-points, 2,352-point k-mesh for the density of states, spin-polarised): 88 s on 16 vCPUs (AMD EPYC)."]}}